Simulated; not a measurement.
{"formula": "Ba3In2SnBi6", "space_group": "P-3m1", "property": "relaxed structure and formation energy", "method": {"name": "r²SCAN+rVV10", "program": "dft"}, "notes": ["A learned potential took the relaxation's first steps, and DFT finished it. No distortion of lower symmetry was looked for, except any that an order of spins or orbitals brings, so the crystal may be unstable against one.", "The hull is built from a list of measured and predicted phases of these elements, in the same method. Most of those were relaxed by a learned potential and then loosely by DFT, which in a few left the potential's cell as it was.", "Without spin–orbit coupling, which lowers free atoms of Tl, Pb, Bi and Po, the cohesive energy is too high.", "A label such as Ba1 counts that element's sites, in the structure's order.", "The formation energy is relative to bcc Ba, fcc In, grey Sn and rhombohedral Bi.", "Our list of phases has no other structure of this formula, so none was compared."], "structure": {"cell": {"a": 7.123, "c": 9.98}, "sites": [["Ba", "1a", 0, 0, 0], ["Ba", "2d", "1/3", "2/3", 0.3866], ["In", "2d", "1/3", "2/3", 0.9854], ["Sn", "1b", 0, 0, 0.5], ["Bi", "6i", 0.1802, 0.8198, 0.7198]], "relaxed_in": "r²SCAN+rVV10", "before_relaxation": {"source": "a calculated one from the Alexandria database", "space_group": "P-3m1", "cell": {"a": 7.217, "c": 10.096}, "sites": [["Ba", "1a", 0, 0, 0], ["Ba", "2d", "1/3", "2/3", 0.3896], ["In", "2d", "1/3", "2/3", 0.9886], ["Sn", "1b", 0, 0, 0.5], ["Bi", "6i", 0.1802, 0.8198, 0.7198]]}}, "values": {"formation_energy_eV_per_atom": -0.514, "energy_above_hull_meV_per_atom": 118, "cohesive_energy_eV_per_atom": 3.07, "band_gap_eV": 0.0, "states_at_fermi_level_per_eV_per_atom": null, "unenhanced_sommerfeld_coefficient_mJ_per_K2_per_mol_of_atoms": null, "density_g_per_cm3": 7.63, "volume_Å3_per_atom": 36.55, "magnetic_order": "none", "formation_energy_with_spin_orbit_eV_per_atom": -0.516, "band_gap_with_spin_orbit_eV": 0.0, "states_at_fermi_level_with_spin_orbit_per_eV_per_atom": 0.5, "dimensions_of_bonding": 3, "is_polar": false, "nearest_neighbours_Å": {"Sn–Bi": 3.12, "In–Bi": 3.26, "Ba–Bi": 3.57}, "neighbours": {"Ba1": "6 Bi at 3.57 Å and 6 In at 4.12 Å", "Ba2": "9 Bi (6 at 3.72 and 3 at 3.82 Å) and 1 In at 4.00 Å", "In": "3 Bi at 3.26 Å, 4 Ba (1 at 4.00 and 3 at 4.12 Å) and 3 In at 4.12 Å", "Sn": "6 Bi at 3.12 Å [octahedron, angles 76 to 104°]", "Bi": "1 Sn at 3.12 Å, 1 In at 3.26 Å, 2 Bi at 3.27 Å and 4 Ba (1 at 3.57, 2 at 3.72 and 1 at 3.82 Å)"}, "lowest_mixture_of_other_formulas": [{"formula": "BaBi2", "space_group": "P2_1/m", "share_of_atoms": 0.5, "formation_energy_eV_per_atom": -0.817, "structure_is_by_analogy": true}, {"formula": "BaIn2Bi2", "space_group": "P2_1/m", "share_of_atoms": 0.417, "formation_energy_eV_per_atom": -0.538, "structure_is_by_analogy": true}, {"formula": "Sn", "share_of_atoms": 0.083}], "energy_above_that_mixture_meV_per_atom": 118}, "notes_on_the_results": {"notes": ["The values with spin–orbit coupling rest on a further run, with no atom moved. All the others leave it out. The coupling's change in the states at the Fermi level is only rough, above all near a band's edge, since its tetrahedra aren't corrected for the bands' curvature.", "No moments survive from a start with parallel spins.", "No value is given for the states at the Fermi level or the Sommerfeld coefficient, since the k-mesh may be too coarse for them."], "on_the_method": {"known_error": "On compounds with a large volume per atom in our tests, it missed measured formation enthalpies by 0.06 eV per atom and volumes by 1.7% on average. Its competing phases and elements may have used any of our builds. Put on one zero, their energies agreed within 0.13 meV per atom in nine of ten, but about one magnetic run in fifty ended in another state."}}, "run_times": {"relaxation_and_ground_state": ["The learned potential PET-MAD, first guess at the structure, which DFT may not use (12 atoms): 9 s on 4 vCPUs (AMD EPYC).", "r²SCAN+rVV10 single point, 2 runs (12 atoms): 17 s (100 k-points, light settings) and 24 s (36 k-points, spin-polarised) on 4 vCPUs (AMD EPYC).", "r²SCAN+rVV10 single point (12 atoms, 100 k-points, spin-polarised, light settings): 7 s on 16 vCPUs (AMD EPYC).", "r²SCAN+rVV10 relaxation, 2 runs (12 atoms): 15 s (108 k-points, 6 steps) and 15 s (240 k-points, 4 steps) on 16 vCPUs (AMD EPYC).", "r²SCAN+rVV10 single point with band energies (12 atoms, 144 k-points, bands at 74 k-points): 15 s on 16 vCPUs (AMD EPYC).", "r²SCAN+rVV10 single point with density of states (12 atoms, 48 k-points, 384-point k-mesh for the density of states): 10 s on 16 vCPUs (AMD EPYC).", "r²SCAN+rVV10+SOC single point with density of states (12 atoms, 48 k-points, 384-point k-mesh for the density of states): 31 s on 16 vCPUs (AMD EPYC).", "Together these used 28 vCPU-minutes."]}}